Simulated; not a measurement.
{"formula": "ZrAsP", "space_group": "P4/nmm", "property": "electric field gradients and quadrupole couplings", "method": {"name": "r²SCAN", "program": "dft", "known_error": "In our tests on 74 crystals, 83 quadrupole couplings of various elements lay typically 10% from the measured ones, and within 25% four times in five, though small ones can be far off."}, "notes": ["The gradients are for atoms at rest. Vzz is the tensor's principal value of largest size. A coupling is the size of eQVzz/h, for the isotope's tabulated quadrupole moment Q (Stone, IAEA, INDC(NDS)-0833, 2021)."], "caution": "Some of these results are doubtful; see the notes after them.", "values": {"sites": {"Zr": {"Vzz_1e21_V_per_m2": 0.55, "asymmetry": 0.0, "isotope": "91Zr", "quadrupole_coupling_size_MHz": 2.35, "highest_NQR_line_MHz": 0.706}, "As": {"Vzz_1e21_V_per_m2": 5.21, "asymmetry": 0.0, "Vzz_axis": "along c (towards a neighbouring Zr)", "isotope": "75As", "quadrupole_coupling_size_MHz": 39.2, "highest_NQR_line_MHz": 19.6}, "P": {"Vzz_1e21_V_per_m2": -10.0, "asymmetry": 0.0}}}, "structure": {"origin_choice": 2, "cell": {"a": 3.643, "c": 8.086}, "sites": [["Zr", "2c", 0.25, 0.25, 0.2563], ["As", "2c", 0.25, 0.25, 0.6177], ["P", "2a", 0.75, 0.25, 0]], "relaxed_in": "r²SCAN", "starting_structure": "a calculated one from the Alexandria database"}, "ground_state": {"method": "r²SCAN", "program": "dft", "energy_above_hull_meV_per_atom": 42, "magnetic_order": "none"}, "notes_on_the_results": {"notes": ["By Löwdin's projections, As's p orbital along the axis of Vzz holds 1.21 electrons, and the two across it 1.24 each on average. These counts move charge from anions to cations, so they compare only between sites with like neighbours, and to about 0.03 electron. In our tests an imbalance of under 0.2 electron followed the gradient poorly.", "At Zr and P, a coarser mesh of k-points may change the gradient by up to a quarter, or by 0.04 × 10²¹ V/m² where it is small."]}, "run_times": {"this_property": ["r²SCAN single point with electric field gradients (6 atoms, 3,388 k-points): 7 s on 16 vCPUs (AMD EPYC).", "r²SCAN single point with electric field gradients (6 atoms, 1,690 k-points): 16 s on 4 vCPUs (AMD EPYC).", "r²SCAN single point (6 atoms, 784 k-points): 12 s on 4 vCPUs (AMD EPYC).", "Together these used 3.7 vCPU-minutes."]}}